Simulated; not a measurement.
{"conductor": "TiSi2 (C54)", "space_group": "Fddd (70)", "shape": "a free-standing (001) film", "atoms_in_the_bare_cut's_repeat": "Ti14Si28", "cover_on_the_upper_face": "N", "nominal_thickness_nm_at_r²SCAN's_lattice": 2.98, "series": ["The (001) films of TiSi2 (C54), with N on the upper face", "Covers on the 2.98 nm (001) film of TiSi2 (C54)"], "about": "The ballistic conductance counts the channels that are open along the current, with the atoms at rest. It's the most that this perfect periodic structure could pass, with ideal contacts, and isn't a resistivity: a real line conducts far less once it's longer than a mean free path, and roughness can scatter its surface's states most.", "method": "Plane-wave PAW DFT in VASP, in r²SCAN, PBEsol and RPBE, at 450 eV, with the datasets N, Si and Ti_pv, about 13 Å of vacuum and no dipole correction. The structure is r²SCAN's, and in PBEsol and RPBE it's scaled evenly to that method's own bulk volume, without being relaxed again. The self-consistent run, which gives the work function, has a Gaussian smearing of 0.06 eV, and k-points that span 60 Å or more. In its fixed potential we took the bands and their slopes at 240 k-points in r²SCAN. Our own script then continued each level linearly across its cell of that mesh, found the chemical potential at 300 K, and averaged the number of open channels over the electrons' energies. The bulk's values are calculated likewise, along the same direction. The nominal thickness is that of a layer that holds the conductor's atoms at the bulk's mean volume for an atom. The adsorption energy is over the bare film and half of a molecule of N2, at 0 K and with no zero-point energy, so a negative one binds. 1 fΩ m² is 10⁻¹⁵ Ω m², and one quantum is 77.5 µS.", "structure_found_by": "It's a flat cut through the crystal. It keeps r²SCAN's bulk lattice along its plane, in the shortest repeat. PBEsol relaxed all its atoms, both as cut and from a shaken start with no symmetry. The shaken one ended no lower, to within 11 meV, so r²SCAN then relaxed the other. Longer repeats and other packings weren't searched, so it needn't be the lowest form, and a real film might reconstruct or break up. One N atom in each repeat was then set on the upper face at 6 places in turn, and the whole film was shaken and relaxed in PBEsol. Those ended up to 0.14 eV apart, and r²SCAN relaxed the lowest, in any symmetry that it nearly had and that cost it no energy. It did the same for the next that was over 0.02 eV higher, and this is the lower of the two. Other coverages, other orders and starts beneath the face weren't tried. The cover has one atom in each repeat of the bare film, or 5.1 per nm². It's perfectly ordered, so it changes the bands but scatters nothing. Its atoms lie 4.8 Å apart, in rows that are 4.1 Å apart and run at 0° to [1-10] and 60° to [100]. r²SCAN's relaxation has 0.1 eV of smearing, and k-points that span 40 Å or more. With those it also tried a start with parallel moments and one with mixed signs. The cell is 0.008 eV lower with moments, so it was relaxed again with them, and the other methods start from those. Each method's final run also started from larger moments, whose state is taken, with no further relaxation, if it's over 3 meV lower. Another magnetic order may be lower still.", "tests": "Our sums gave free electrons' exact conductance within 1% in one, two and three dimensions, but they can miscount at a node or a small gap, usually upwards, unless the mesh there is very fine. Several metals' bulk conductances are within about 1% of those that a second code, our DFT code, gave by another method, and CoSi's and CuAl2's within 3%. A finer mesh moved most tested bulks' by at most about 1%. In seven films, of Cu, Ru, Mo, NiAl, MoP, CoSi and NbAs, a cutoff of 600 eV, 5 Å more vacuum, denser k-points or a finer mesh for the bands moved r²SCAN's conductance by at most 1.1%, its excess energy by 0.4% and its work function by 0.03 eV (0.7%). ", "lab_check": "The conductance hasn't been checked against measurements. The work functions missed our check, on 24 clean faces of ten elements, in films of 1.5 nm or more, against Derry, Kern and Worth's recommended values (as arXiv:1902.07811 quotes them). On average r²SCAN's were 0.28 eV (5.9%) off, PBEsol's 0.20 eV (4.2%) and RPBE's 0.41 eV (8.7%), mostly too low, where our mark was 5%. Their changes between faces were 38 to 43% off, against a mark of 35%, though about 89% had the right sign.", "doubts": ["Some of these results are doubtful; see the notes after them."], "results": {"r²SCAN": {"ballistic_conductance_along": {"[1-10]": {"in_quanta_of_2e2_over_h_per_nm_of_width": 18.2, "per_area_of_the_cross_section_per_fOhm_m2": 0.474, "the_bulk's_per_fOhm_m2": 0.622, "over_the_bulk's": 0.761, "over_the_bare_film's": 1.01, "quanta_with_the_chemical_potential_shifted_by_eV": {"-0.2": 20.7, "-0.1": 18.9, "+0.1": 17.2, "+0.2": 17.4}, "percent_in_the_up_spin": 50, "conductivity_over_the_bulk's_if_all_states_had_one_lifetime": 0.561}, "[100]": {"in_quanta_of_2e2_over_h_per_nm_of_width": 20.2, "per_area_of_the_cross_section_per_fOhm_m2": 0.524, "the_bulk's_per_fOhm_m2": 0.669, "over_the_bulk's": 0.782, "over_the_bare_film's": 0.961, "quanta_with_the_chemical_potential_shifted_by_eV": {"-0.2": 23.8, "-0.1": 21.7, "+0.1": 19.4, "+0.2": 19.3}, "percent_in_the_up_spin": 52, "conductivity_over_the_bulk's_if_all_states_had_one_lifetime": 0.605}}, "density_of_states_at_the_chemical_potential_per_eV_and_atom_of_the_conductor": 0.387, "the_bulk's_density_of_states": 0.356, "mean_of_the_two_faces'_work_functions_eV": 3.98, "adsorption_energy_eV_per_atom": -1.56, "moments_in_the_atoms'_spheres_muB": {"least": 0.0, "most": 0.43, "sum": 0.58}}, "PBEsol": {"lengths_scaled_by": 0.9958, "ballistic_conductance_along": {"[1-10]": {"in_quanta_of_2e2_over_h_per_nm_of_width": 18.3, "per_area_of_the_cross_section_per_fOhm_m2": 0.477, "the_bulk's_per_fOhm_m2": 0.624, "over_the_bulk's": 0.763, "over_the_bare_film's": 1.01, "quanta_with_the_chemical_potential_shifted_by_eV": {"-0.2": 20.8, "-0.1": 19.2, "+0.1": 17.3, "+0.2": 17.7}, "conductivity_over_the_bulk's_if_all_states_had_one_lifetime": 0.543}, "[100]": {"in_quanta_of_2e2_over_h_per_nm_of_width": 20.8, "per_area_of_the_cross_section_per_fOhm_m2": 0.542, "the_bulk's_per_fOhm_m2": 0.672, "over_the_bulk's": 0.806, "over_the_bare_film's": 0.992, "quanta_with_the_chemical_potential_shifted_by_eV": {"-0.2": 23.3, "-0.1": 21.5, "+0.1": 19.4, "+0.2": 19.7}, "conductivity_over_the_bulk's_if_all_states_had_one_lifetime": 0.606}}, "density_of_states_at_the_chemical_potential_per_eV_and_atom_of_the_conductor": 0.442, "the_bulk's_density_of_states": 0.38, "mean_of_the_two_faces'_work_functions_eV": 4.05, "adsorption_energy_eV_per_atom": -1.47, "moments_in_the_atoms'_spheres_muB": "none"}, "RPBE": {"lengths_scaled_by": 1.0101, "ballistic_conductance_along": {"[1-10]": {"in_quanta_of_2e2_over_h_per_nm_of_width": 18.3, "per_area_of_the_cross_section_per_fOhm_m2": 0.469, "the_bulk's_per_fOhm_m2": 0.613, "over_the_bulk's": 0.765, "over_the_bare_film's": 1.0, "quanta_with_the_chemical_potential_shifted_by_eV": {"-0.2": 20.8, "-0.1": 19.2, "+0.1": 17.6, "+0.2": 17.8}, "conductivity_over_the_bulk's_if_all_states_had_one_lifetime": 0.543}, "[100]": {"in_quanta_of_2e2_over_h_per_nm_of_width": 20.8, "per_area_of_the_cross_section_per_fOhm_m2": 0.534, "the_bulk's_per_fOhm_m2": 0.661, "over_the_bulk's": 0.807, "over_the_bare_film's": 0.978, "quanta_with_the_chemical_potential_shifted_by_eV": {"-0.2": 23.4, "-0.1": 21.7, "+0.1": 19.8, "+0.2": 19.9}, "conductivity_over_the_bulk's_if_all_states_had_one_lifetime": 0.612}}, "density_of_states_at_the_chemical_potential_per_eV_and_atom_of_the_conductor": 0.469, "the_bulk's_density_of_states": 0.397, "mean_of_the_two_faces'_work_functions_eV": 3.89, "adsorption_energy_eV_per_atom": -1.03, "moments_in_the_atoms'_spheres_muB": "none"}}, "agreement_on_the_conductance_per_area": {"[1-10]": {"range_across_methods_as_percent_of_their_mean": 2, "it_is": "below the bulk's in every method"}, "[100]": {"range_across_methods_as_percent_of_their_mean": 3, "it_is": "below the bulk's in every method"}}, "inside_the_film": {"about": "In r²SCAN. The shares of the conductance along [1-10] weigh each state by its projections on the atoms' spheres, which favour d orbitals.", "layers": 14, "spacings_of_the_top_layers_in_the_bulk_and_here_A": [[2.131, 2.152], [2.131, 2.138], [2.131, 2.129]], "the_cover": {"atoms_per_nm2": 5.1, "height_over_the_conductor's_highest_atom_A": 0.82, "bonds_within_1.25_times_its_shortest_A": {"Si": [1.74, 1.74]}, "percent_of_the_conductance": 0.7}, "percent_of_the_conductance_by_layer_from_the_top": [["TiSi2", 8.9], ["TiSi2", 7.2], ["TiSi2", 6.5], ["TiSi2", 6.8], ["TiSi2", 6.9], ["TiSi2", 7.2], ["TiSi2", 7.2], ["TiSi2", 7.1], ["TiSi2", 7.0], ["TiSi2", 6.3], ["TiSi2", 6.1], ["TiSi2", 6.2], ["TiSi2", 5.7], ["TiSi2", 10.2]], "surface_states": {"about": "States with over three quarters of their weight within 5 Å of the outermost atoms. We haven't tested which of them are topological.", "percent_of_the_conductance": 4, "percent_of_the_atoms_that_lie_there": 37}}, "structure_in_r²SCAN": {"repeat_A": [[4.7607, 0.0, 0.0], [-2.3597, 4.1347, 0.0]], "currents'_directions": {"[1-10]": [1.0, 0.0, 0.0], "[100]": [0.502, 0.865, 0.0]}, "atoms_A": [["Si", 4.841, -5.469, 7.531], ["Si", 4.626, -2.787, 7.531], ["Ti", 2.353, -4.128, 7.515], ["Si", 5.895, -4.794, 9.66], ["Si", 3.572, -3.462, 9.66], ["Ti", 3.533, -6.196, 9.608], ["Si", 5.965, -3.443, 11.785], ["Si", 3.497, -4.814, 11.785], ["Ti", 5.911, -6.196, 11.784], ["Si", 2.328, -2.731, 13.91], ["Si", 7.133, -5.526, 13.91], ["Ti", 4.731, -4.129, 13.903], ["Si", 4.752, -5.522, 16.037], ["Si", 4.702, -2.735, 16.037], ["Ti", 2.347, -4.129, 16.034], ["Si", 5.882, -4.8, 18.166], ["Si", 3.57, -3.458, 18.166], ["Ti", 3.526, -6.196, 18.166], ["Si", 5.946, -3.458, 20.297], ["Si", 3.497, -4.801, 20.297], ["Ti", 5.901, -6.197, 20.298], ["Si", 2.316, -2.735, 22.429], ["Si", 7.123, -5.525, 22.43], ["Ti", 4.72, -4.13, 22.427], ["Si", 4.738, -5.526, 24.558], ["Si", 4.69, -2.735, 24.558], ["Ti", 2.334, -4.13, 24.562], ["Si", 5.869, -4.804, 26.692], ["Si", 3.557, -3.46, 26.693], ["Ti", 3.513, -6.199, 26.69], ["Si", 5.929, -3.464, 28.819], ["Si", 3.486, -4.803, 28.822], ["Ti", 5.887, -6.2, 28.822], ["Si", 2.299, -2.743, 30.945], ["Si", 7.112, -5.533, 30.952], ["Ti", 4.709, -4.135, 30.954], ["Si", 4.733, -5.535, 33.077], ["Si", 4.672, -2.746, 33.11], ["Ti", 2.312, -4.143, 33.078], ["Si", 5.795, -4.755, 35.236], ["Si", 3.654, -3.603, 35.216], ["Ti", 3.596, -6.246, 35.269], ["N", 0.965, 1.997, 36.084]], "their_moments_muB": [0.0, 0.0, 0.0, 0.0, 0.0, 0.0, 0.0, 0.0, 0.0, 0.0, 0.0, 0.0, 0.0, 0.0, 0.0, 0.0, 0.0, 0.0, 0.0, 0.0, 0.0, 0.0, 0.0, 0.0, 0.0, 0.0, 0.0, 0.0, 0.0, -0.01, 0.0, 0.0, 0.0, 0.0, 0.0, 0.01, 0.0, 0.0, 0.06, 0.02, 0.01, 0.41, 0.0]}, "notes_on_the_results": {"doubts": ["It has moments in r²SCAN, unlike the bulk in these runs. r²SCAN tends to overestimate a metal's moments, so they may be too large or spurious.", "The methods differ by over half on the largest moment, which is part of their spread."]}, "run_times": ["r²SCAN relaxation of a bulk crystal, in VASP, 2 runs (6 atoms): 101 to 345 s each on 16 vCPUs (AMD EPYC).", "r²SCAN bands of a bulk crystal, in VASP (6 atoms): 865 s on 32 vCPUs (AMD EPYC).", "PBEsol relaxation of a bulk crystal, in VASP, 2 runs (6 atoms): 52 to 232 s each on 16 vCPUs (AMD EPYC).", "PBEsol bands of a bulk crystal, in VASP (6 atoms): 338 s on 32 vCPUs (Intel Xeon).", "RPBE relaxation of a bulk crystal, in VASP, 2 runs (6 atoms): 48 to 154 s each on 16 vCPUs (AMD EPYC).", "RPBE bands of a bulk crystal, in VASP (6 atoms): 447 s on 32 vCPUs (AMD EPYC).", "PBEsol relaxation of a film, in VASP, 10 runs (42 to 43 atoms): 834 to 10,299 s each on 32 vCPUs (AMD EPYC, Intel Xeon).", "r²SCAN relaxation of a film, in VASP, 5 runs (42 to 43 atoms): 7,951 to 24,506 s each on 32 vCPUs (AMD EPYC, Intel Xeon).", "r²SCAN single point of a film, in VASP, 8 runs (42 to 43 atoms): 3,759 to 19,132 s each on 32 vCPUs (AMD EPYC, Intel Xeon).", "r²SCAN bands of a film, in VASP, 2 runs (42 to 43 atoms): 20,759 to 30,078 s each on 32 vCPUs (AMD EPYC).", "r²SCAN single point of a bulk crystal, in VASP (6 atoms): 268 s on 16 vCPUs (Intel Xeon).", "PBEsol bands of a film, in VASP, 2 runs (42 to 43 atoms): 9,903 to 14,547 s each on 32 vCPUs (AMD EPYC, Intel Xeon).", "PBEsol single point of a bulk crystal, in VASP (6 atoms): 182 s on 16 vCPUs (AMD EPYC).", "RPBE bands of a film, in VASP, 2 runs (42 to 43 atoms): 4,923 to 27,817 s each on 32 vCPUs (AMD EPYC).", "RPBE single point of a bulk crystal, in VASP (6 atoms): 209 s on 16 vCPUs (AMD EPYC).", "PBEsol relaxation of a film, in VASP, which ended unfinished (43 atoms): 7,817 s on 32 vCPUs (AMD EPYC).", "r²SCAN relaxation of a molecule, in VASP, 2 runs (2 atoms): 21 to 35 s each on 16 vCPUs (AMD EPYC).", "r²SCAN single point of a molecule, in VASP (2 atoms): 20 s on 16 vCPUs (AMD EPYC).", "PBEsol single point of a film, in VASP, 2 runs (42 to 43 atoms): 1,782 to 6,483 s each on 32 vCPUs (AMD EPYC).", "PBEsol relaxation of a molecule, in VASP, 2 runs (2 atoms): 8 to 25 s each on 16 vCPUs (AMD EPYC, Intel Xeon).", "PBEsol single point of a molecule, in VASP (2 atoms): 11 s on 16 vCPUs (AMD EPYC).", "RPBE single point of a film, in VASP, 2 runs (42 to 43 atoms): 2,797 to 10,638 s each on 32 vCPUs (AMD EPYC, Intel Xeon).", "RPBE relaxation of a molecule, in VASP, 2 runs (2 atoms): 7 to 18 s each on 16 vCPUs (AMD EPYC, Intel Xeon).", "RPBE single point of a molecule, in VASP (2 atoms): 19 s on 16 vCPUs (AMD EPYC)."]}